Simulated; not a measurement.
{"formula": "Ir4Si5", "space_group": "P-4c2", "property": "relaxed structure and formation energy", "method": {"name": "r²SCAN", "program": "our DFT code", "known_error": "On alloys and other crystals with few anions or none in our tests, it missed measured formation enthalpies by 0.05 eV per atom and volumes by 1.5% on average. Its competing phases and elements may have used any of our builds. Put on one zero, their energies agreed within 0.13 meV per atom in nine of ten, but about one magnetic run in fifty ended in another state."}, "notes": ["A learned potential took the relaxation's first steps, and DFT finished it. No distortion of lower symmetry was looked for, except any that an order of spins or orbitals brings, so the crystal may be unstable against one.", "The values with spin–orbit coupling rest on a further run, with no atom moved. All the others leave it out. In our tests on six compounds, our DFT code and VASP differed by 0.01 eV per atom on average in the coupling's effect on the formation energy.", "The hull is built from a list of measured and predicted phases of these elements, in the same method. Most of those were relaxed by a learned potential and then loosely by DFT, which in a few left the potential's cell as it was.", "In our tests the cohesive energies of 22 transition metals missed by 0.4 eV per atom on average, and a compound carries its elements' errors in proportion.", "A label such as Ir1 counts that element's sites, in the structure's order.", "The formation energy is relative to fcc Ir and diamond Si.", "In an intermetallic compound, boride, carbide or silicide of a transition metal, the gap in r²SCAN can be too wide as well as too narrow."], "caution": "Some of these results are doubtful; see the notes after them.", "values": {"formation_energy_eV_per_atom": -0.681, "energy_above_hull_meV_per_atom": 35, "cohesive_energy_eV_per_atom": 6.44, "band_gap_eV": 0.41, "gap_is_direct": false, "least_direct_gap_eV": 0.48, "density_g_per_cm3": 11.29, "volume_Å3_per_atom": 14.86, "magnetic_order": "none", "formation_energy_with_spin_orbit_eV_per_atom": -0.658, "band_gap_with_spin_orbit_eV": 0.38, "least_direct_gap_with_spin_orbit_eV": 0.45, "dimensions_of_bonding": 3, "is_polar": false, "nearest_neighbours_Å": {"Ir–Si": 2.34}, "neighbours": {"Ir1, Ir3, Ir4 and Ir5": "6 Si at 2.34 to 2.53 Å and 4 Ir at 2.84 to 3.09 Å", "Ir2": "8 Si (4 at 2.38 and 4 at 2.89 Å) and 4 Ir at 2.91 Å", "Si1 and Si3": "5 Ir at 2.36 to 2.53 Å and 1 Si at 2.68 to 2.70 Å", "Si2": "5 Ir (4 at 2.34 to 2.50 and 1 at 2.89 Å) and 2 Si at 2.82 and 2.89 Å"}, "lowest_mixture_of_other_formulas": [{"formula": "Ir3Si4", "space_group": "Pnma", "share_of_atoms": 0.778, "formation_energy_eV_per_atom": -0.707, "structure_is_from": "the Materials Project"}, {"formula": "IrSi", "space_group": "Pnma", "share_of_atoms": 0.222, "formation_energy_eV_per_atom": -0.731, "structure_is_from": "the Materials Project"}], "energy_above_that_mixture_meV_per_atom": 31}, "structure": {"cell": {"a": 5.478, "c": 17.833}, "sites": [["Ir", "2a", 0, 0, 0.25], ["Ir", "2c", 0, 0, 0], ["Ir", "4h", 0.5, 0.5, 0.1355], ["Ir", "4i", 0, 0.5, 0.0552], ["Ir", "4i", 0, 0.5, 0.323], ["Si", "4e", 0.3268, 0.3268, 0.25], ["Si", "8j", 0.1448, 0.2129, 0.6413], ["Si", "8j", 0.1915, 0.3444, 0.4432]], "relaxed_in": "r²SCAN", "before_relaxation": {"source": "a guess, made by putting other elements into another crystal's structure, and relaxing or resizing it with learned potentials", "space_group": "P-4c2", "cell": {"a": 5.487, "c": 17.887}, "sites": [["Ir", "2a", 0, 0, 0.25], ["Ir", "2c", 0, 0, 0], ["Ir", "4h", 0.5, 0.5, 0.1356], ["Ir", "4i", 0, 0.5, 0.0556], ["Ir", "4i", 0, 0.5, 0.3238], ["Si", "4e", 0.3256, 0.3256, 0.25], ["Si", "8j", 0.1441, 0.2136, 0.6415], ["Si", "8j", 0.1916, 0.3451, 0.4435]]}}, "notes_on_the_results": {"notes": ["With a gap as narrow as this crystal's, r²SCAN can put the wrong valley lowest, as it does in Ge.", "The crystal lies 35 meV per atom above another structure of this formula, one from the Materials Project in space group P2_1/m. That structure has a formation energy of −0.716 eV per atom and 14.5 Å³ per atom, and is listed with 18 atoms in its primitive cell. On its own mesh of k-points, that structure's gap is zero in r²SCAN. The Materials Project or the COD lists a sample in that space group.", "The relaxed crystal is itself among the listed phases, one built by analogy with a form of Ir₄Ge₅.", "No moments survive from a start with parallel spins.", "The band gap is indirect, from a point near k = (0.1, 0, 0) to Z. At their nearest, the two edges' k-points lie 0.21 Å⁻¹ apart. The least direct gap lies at Γ. Here k is in the reciprocal axes of the conventional cell."]}, "run_times": {"relaxation_and_ground_state": ["The learned potential PET-MAD, first guess at the structure, which DFT may not use (36 atoms): 15 s on 4 vCPUs (AMD EPYC).", "Our DFT code, r²SCAN single point, 2 runs (36 atoms): 59 s (18 k-points, spin-polarised) and 94 s (32 k-points) on 4 vCPUs (Intel Xeon).", "Our DFT code, r²SCAN single point, 2 runs (36 atoms): 31 s (128 k-points) and 39 s (100 k-points) on 16 vCPUs (Intel Xeon).", "Our DFT code, r²SCAN relaxation (36 atoms, 32 k-points, 5 steps): 32 s on 16 vCPUs (Intel Xeon).", "Our DFT code, r²SCAN single point with band energies, 2 runs (36 atoms, 50 k-points): 36 s (bands at 42 k-points) and 36 s (bands at 13 k-points) on 16 vCPUs (Intel Xeon).", "Our DFT code, r²SCAN+SOC single point with band energies (36 atoms, 32 k-points, bands at 11 k-points): 75 s on 16 vCPUs (Intel Xeon).", "Together these used 78 vCPU-minutes."]}}